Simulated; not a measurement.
{"formula": "Mg5ZnO6", "space_group": "C2/m", "property": "point defect", "of": {"defect": "Al on Zn's site"}, "method": {"name": "r²SCAN supercell at one k-point, searched from several starting structures in PBEsol, corrected for its size, and set against HSE06's band edges", "program": "VASP 6.6.1, with our DFT code for the band edges and the permittivity, and pydefect 0.10.1 for the correction"}, "notes": ["Charges from +1 to −1 were calculated, in a supercell of 96 atoms whose images lie 10.3 Å apart. There, at one mean-value k-point, away from Γ, VASP relaxed ten defect structures with PBEsol, and then, with r²SCAN, the best at each charge that the defect held. A relaxation stops, often at its first step in the second functional, once it is predicted to gain under 4 meV more in the first or 8 meV in the second, and that gain is counted. One that runs out of steps may have up to 50 meV left. The size correction (after Kumagai and Oba) uses a static permittivity of 11.3 to 11.4 by axis.", "The remaining notes are on the crystal's structure and ground state.", "The gap in r²SCAN is typically 20 to 30% too narrow, by our tests."], "caution": "Some of these results are doubtful; see the notes after them.", "values": {"host_band_gap_eV": 5.5, "stable_charges": [1, 0], "transition_levels": [{"charges": "+1/0", "above_valence_band_eV": 5.46, "below_conduction_band_eV": 0.04, "kind": "shallow donor"}], "formation_energy_with_fermi_level_at_valence_band_top_eV": {"+1": -2.69, "0": 2.78}, "formation_energy_with_fermi_level_in_mid_gap_eV": 0.07, "growth_for_these_energies": {"favours_the_defect": "most", "chemical_potentials_from_elements_at_0_K_eV": {"Al": -3.59, "Zn": 0.0}, "in_equilibrium_with": ["the phases into which the crystal would decompose, in its place", "elemental Zn", "solid ZnO from the Materials Project", "solid ZnAl₂O₄ from the Materials Project"]}}, "structure": {"cell": {"a": 5.164, "b": 8.94, "c": 5.163, "beta": 109.51}, "sites": [["Mg", "2a", 0, 0, 0], ["Mg", "4g", 0, 0.3346, 0], ["Mg", "4h", 0, 0.1669, 0.5], ["Zn", "2d", 0, 0.5, 0.5], ["O", "4i", 0.2467, 0, 0.7535], ["O", "8j", 0.2472, 0.1687, 0.2479]], "relaxed_in": "r²SCAN", "starting_structure": "a calculated one from the Alexandria database"}, "ground_state": {"method": "r²SCAN", "program": "our DFT code", "energy_above_hull_meV_per_atom": 15, "magnetic_order": "none"}, "notes_on_the_results": {"notes": ["Aligned by the mean electrostatic potential, HSE06's valence-band top lies 0.93 eV below r²SCAN's, and its conduction-band bottom 0.13 eV above r²SCAN's, whose gap is 4.44 eV with the supercell's settings. Unless it is said below, a deep level stays put while those edges move, so its depth changes by that edge's shift.", "The level (+1/0) is shallow: no deeper state of its electron was found by a search that began in PBEsol, and a hydrogen-like model with a calculated band mass of 0.35 free-electron masses binds it by roughly 0.037 eV.", "At a charge of +1, it has 6 O at 1.98 Å, where Zn had 6 O at 2.13 Å.", "These energies put the crystal 15 meV per atom above its competing phases of other formulas, which is within the functional's error, so it is taken as level with them, which narrows the chemical potentials' range or fixes them.", "At a charge of −1 the extra electrons spread widely from each of the search's usual starting structures that settled in PBEsol, whose conduction band lies too low. So four distorted starting structures were relaxed again at a k-point where that band lies 1.03 eV higher. None gave a settled structure with those electrons localised in the gap. A DX centre isn't ruled out.", "O₂ is taken as no richer than at 1000 K and 1 bar, and all else is at 0 K. With the Fermi level less than 2.69 eV above the valence-band top its energy is below zero, so it would form until it had pushed the Fermi level back.", "Only the nearest neighbours are listed, so longer bonds may be left out. HSE06 often makes so wide a gap too narrow, by a few tenths of an eV or, in the widest, by over 2 eV, so levels may lie further from one edge or both than is given, and one just inside the true gap may be missed. The edges' error also passes into the formation energies of charged states, and of those with a shallow or localised carrier."], "on_the_method": {"known_error": "Twenty donors' levels were 0.15 eV from measured ones on average, but the seven deeper than 0.1 eV were 0.4 off and the worst 1.4; formation energies were 0.5 eV off for Schottky and Frenkel pairs, nearly all in halides, and a like calculation of neutral oxygen vacancies was 0.8 eV off."}}, "run_times": {"this_property": ["Our DFT code, r²SCAN single point (12 atoms, 84 k-points): 6 s on 4 vCPUs (AMD EPYC).", "Our DFT code, HSE06 single point with band energies (12 atoms, 60 k-points, bands at 2 k-points): 35 s on 16 vCPUs (AMD EPYC).", "Our DFT code, r²SCAN single point with band energies (12 atoms, 192 k-points, bands at 4 k-points): 11 s on 4 vCPUs (AMD EPYC).", "Our DFT code, r²SCAN DFPT Γ-point phonons, permittivity and Born charges with their ground state (12 atoms, 84 k-points, further k-points of its own for the field's response): 22 s on 16 vCPUs (AMD EPYC).", "pydefect, finite-size charge corrections, 9 runs: 2 s each on 4 vCPUs (Intel Xeon), summing to 18 s.", "Its runs, timed or not, include those on the perfect crystal, and any on an element, but not those behind its hull of competing phases."]}}